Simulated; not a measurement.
{"property": "capture of carriers at a defect's level", "host": "α-quartz SiO₂", "formula": "SiO2", "space_group": "P3_221", "defect": "Al on a site of Si next to an interstitial Na", "symbol": "Al_Si–Na_i", "level": "(+1/0)", "series": ["Capture at the levels of Al_Si–Na_i in α-quartz SiO₂", "Capture at the (+1/0) level of Al_Si in α-quartz SiO₂, alone and with a neighbouring defect", "Capture at the (+1/0) level of Na_i in α-quartz SiO₂, alone and with a neighbouring defect"], "method": "Every value is calculated by DFT, and not measured, in our plane-wave PAW DFT code. Each is under its method's name: the screened hybrid HSE06; DD-r²SCAN, which is r²SCAN with a share of 1/ε∞ = 0.417 of unscreened exact exchange; the middle-range hybrid HISS; or plain r²SCAN, whose gap is too narrow. The cell has 144 sites, on r²SCAN's lattice, with one mean-value k-point and smooth cutoffs centred on 510 eV (HSE06 and HISS) and 540 eV (DD-r²SCAN and r²SCAN). Each charge's start came from a search of many sites, shapes and spins in r²SCAN and HSE06, on an earlier build. HSE06 relaxed those starts. To find two states that a downhill path joins, one charge's structure is then given the other charge and relaxed. Each method relaxed both states at those spins, and followed each along the line through the minima, with closed shells kept unpolarised. Lower electronic states were searched for at both minima's structures, and not at the other points. The points take a looser SCF tolerance than the default, which moved a test's energy by under 0.2 meV. Where the carrier leaves its orbital on the defect, the difference of the two curves is extended as a straight line. Levels have Kumagai and Oba's correction (Phys. Rev. B 89, 195205), and count from that method's own band edges. The ions beyond the cell are added, as a second vibration that a point charge displaces, to the relaxation energies, Huang–Rhys factors, light, barriers and cross-sections. Cross-sections follow Alkauskas, Yan and Van de Walle (Phys. Rev. B 90, 075202), on each method's anharmonic curves. All take HSE06's electron–phonon coupling with the bands within 26 meV of the edge, uncorrected for the cell's charge, and a point charge's Sommerfeld factor at HSE06's harmonic mean mass. That analysis is by our own code. There is no spin–orbit coupling, dispersion term, vibrational entropy or narrowing of the gap by vibrations.", "lab_check": {"result": "This kind missed most of the marks that were set before it was compared with measurements. Only its levels passed. The figures are HSE06's, mostly for Si, Ge and GaN, and no gate oxide or silicon nitride was checked.", "levels": "Passed in HSE06 and DD-r²SCAN, and missed in the other two. 55 of 57 were found, and missed by 0.13 eV on average (10% of the gap), and by up to 0.67. DD-r²SCAN's missed by 0.13, HISS's by 0.18 and r²SCAN's by 0.28. Differences within a host missed by 0.14 eV, which is 90% of their mean size, though those over 0.2 eV had the right sign in 93% of pairs. The only three in oxides (Ga₂O₃ and ZnO) were all about 0.4 eV too shallow (34 to 71% of their depth). HSE06's gaps of GaN and AlN are 8% too narrow, and the other hybrids' 5 to 16% too wide. Oxides' gaps may be further off.", "relaxation_energies": "Missed. 20 were too large by 0.17 eV on average (53% of the measured mean), as an offset and not a factor, and the other hybrids' were larger still. In GaN about 0.07 eV of that comes from how the measured ones are defined. Changes within a host were good to 28%, and those over 0.1 eV had the right sign in 96% of pairs. Ten phonon energies were 37% too low, largely as they leave out the ions beyond the cell.", "light": "Missed. All 16 energies were too low, by 0.45 eV on average (17%; DD-r²SCAN's missed by 12% and HISS's by 11%) and by up to 1.3 in ZnO, though changes over 0.2 eV within a host all had the right sign. Ten widths in GaN were within 11% on average, but their order was unreliable.", "cross_sections": "Missed badly. 30 of 44 got a value. The 16 that release under three times their relaxation energy were off by a median factor of 10, and by up to 10⁵. The other 14 were off by a median factor of about 6,000, and by up to 10¹⁰ or more, nearly all too low, as were all 7 at attractive centres.", "barriers": "Missed. The cross-sections' own had a value for only 11, which missed by 0.02 eV on average, or as much as their size. Of the 16 classical barriers on the curves, 8 were under 0.1 eV, and the rest were 0.12 to 2.3 eV. So a high barrier or a small cross-section here doesn't show that the real capture is slow."}, "known_error": "A random sample, of 69 levels of 25 defects, was repeated in HSE06 in a cell about twice as large, at one k-point. In gaps over 2 eV the levels moved by 0.3% of the gap on average, the relaxation energies by 1.5% of their mean and the barriers by 5% of theirs. In narrower gaps those were 1.3%, 7% and 27%, the last mostly in a few cases. Cross-sections typically moved under twofold, but at worst by over 10⁵ (in Ge). By the later, fuller set of those repeats, about one in nine distances between the minima, and one in seven Huang–Rhys factors, moved by 10% or more. Searching 26 crossings in all coordinates changed their barriers by about 20% of their mean, and lowered 5 by over 0.1 eV. In a small cell, VASP's HSE06 repeated 172 sums of the two relaxation energies to 0.3% of their mean in the wider gaps, and to 0.5% in the narrower. In one more it ended in another electronic state, and was 55% higher. A barrier that rests on an extended curve is rough. Searching 61 defects again, with three times the random moves, found a lower state at 7 of their 183 stable charges (4%).", "definitions": "Q is the mass-weighted distance along the straight line from the higher charge's minimum (x = 0) to the lower's (x = 1). A charge's relaxation energy is its energy at the other's structure above its own minimum. Its phonon energy is from the cell's curvature along Q about that minimum, and its Huang–Rhys factor counts the phonons in its relaxation. A barrier on the curves is the least classical energy at which the two states meet, with the carrier at its band's edge. Tunnelling or a crossing off the line can make a real activation energy far lower, and a repulsive centre's field adds to it. Marcus's is (released − λ)²/4λ, for the mean relaxation energy λ, where the two are within twofold. A capture is inverted if it releases more than the final charge's relaxation energy. Light's energies are vertical ones, between the level and that band's edge. They're given where they lie in the gap and both charges keep the carrier on the defect, and don't show that it glows. A width is at half height, for a Gaussian. It takes one vibration along the line for all those in the cell, and so is narrower than they would give wherever soft and stiff ones both take part. A cross-section is for direct capture by many phonons alone, into one final structure, and is the coefficient over √(3kT/m), with the density-of-states mass. It leaves out capture through excited or hydrogen-like states, other vibrations, Auger capture and light, so a real one can be far larger. The carrier is taken to be in its band, though many oxides trap holes by themselves. A host's atom between the sites, with an empty site beside it, has sometimes just swung aside by about 1 Å, with its bonds whole. A small v is a vacancy.", "notes_with_values_in_HSE06_unless_they_name_another_method": ["Some of these results are doubtful; see the notes after them."], "band_gap_eV": {"HSE06": 7.82, "DD-r²SCAN": 10.58, "HISS": 8.97, "r²SCAN": 6.61}, "level_above_valence_band_eV": {"HSE06": 0.41, "DD-r²SCAN": 2.11, "HISS": 0.98, "r²SCAN": -0.05}, "distance_between_the_minima_u½Å": {"HSE06": 1.87, "DD-r²SCAN": 1.87, "HISS": 1.86, "r²SCAN": 1.18}, "longest_move_of_an_atom_Å": {"HSE06": 0.15, "DD-r²SCAN": 0.16, "HISS": 0.15, "r²SCAN": 0.09}, "part_of_each_relaxation_energy_from_ions_beyond_the_cell_eV": 0.33, "states": [{"charge": 1, "net_spin_μB": 1, "structure_in_HSE06": "One Na lies between the sites, with 6 O at 2.17 to 2.60 Å. One Al lies 0.33 Å from a 4-fold site of Si, with 4 O at 1.67 to 1.83 Å. Those two atoms are 2.85 Å apart.", "relaxation_is_a_rough_one_from_an_extended_curve_in": "HSE06 and r²SCAN", "relaxation_energy_eV": {"HSE06": 0.86, "DD-r²SCAN": 1.53, "HISS": 1.31, "r²SCAN": 0.48}, "phonon_energy_meV": {"HSE06": 41, "DD-r²SCAN": 51, "HISS": 50, "r²SCAN": 28}, "Huang_Rhys_factor": {"HSE06": 16.0, "DD-r²SCAN": 26.0, "HISS": 22.0, "r²SCAN": 7.8}}, {"charge": 0, "net_spin_μB": 0, "structure_in_HSE06": "One Na lies between the sites, with 6 O at 2.15 to 2.67 Å. One Al lies 0.35 Å from a 4-fold site of Si, with 4 O at 1.70 to 1.77 Å. Those two atoms are 2.84 Å apart.", "relaxation_energy_eV": {"HSE06": 1.39, "DD-r²SCAN": 1.76, "HISS": 1.71, "r²SCAN": 0.54}, "phonon_energy_meV": {"HSE06": 53, "DD-r²SCAN": 63, "HISS": 62, "r²SCAN": 36}, "Huang_Rhys_factor": {"HSE06": 23.0, "DD-r²SCAN": 25.0, "HISS": 25.0, "r²SCAN": 8.6}}], "electron_capture": {"reaction": "Al_Si–Na_i(+1) + e⁻ → Al_Si–Na_i(0)", "centre": "attractive", "energy_released_eV": {"HSE06": 7.41, "DD-r²SCAN": 8.47, "HISS": 7.99, "r²SCAN": 6.66}, "barrier_rests_on_an_extended_curve_in": "r²SCAN", "barrier_on_the_curves_eV": {"HSE06": "over 2.5", "DD-r²SCAN": "over 2.5", "HISS": "over 2.5", "r²SCAN": "over 2.5"}, "Marcus's_barrier_eV": {"HSE06": "over 2.5", "DD-r²SCAN": "over 2.5", "HISS": "over 2.5", "r²SCAN": "over 2.5"}, "emitted_light_eV": {"HSE06": 6.02, "DD-r²SCAN": 6.7, "HISS": 6.28, "r²SCAN": 6.12}, "its_width_at_0_K_eV": {"HSE06": 0.75, "DD-r²SCAN": 0.82, "HISS": 0.81, "r²SCAN": 0.53}, "absorbed_light_that_frees_the_carrier_eV": {"DD-r²SCAN": 10.0}, "doubts_on_the_cross_section": "In HSE06 the capture releases over three times its relaxation energy, where one vibration gives far too little, and other routes usually take over. An attractive centre often captures much faster through its hydrogen-like states.", "direct_multiphonon_cross_section_at_300_K_cm²": {"HSE06": "under 1e-24", "DD-r²SCAN": "under 1e-24", "HISS": "under 1e-24", "r²SCAN": "under 1e-24"}, "in_HSE06": {"coupling_eV_per_u½Å": 0.017, "coupling_taken_at": "Al_Si–Na_i(+1)", "Sommerfeld_factor_at_300_K": 25.0}}, "hole_capture": {"reaction": "Al_Si–Na_i(0) + h⁺ → Al_Si–Na_i(+1)", "centre": "neutral", "energy_released_eV": {"HSE06": 0.41, "DD-r²SCAN": 2.11, "HISS": 0.98, "r²SCAN": -0.05}, "barrier_rests_on_an_extended_curve_in": "HSE06, DD-r²SCAN, HISS and r²SCAN", "barrier_on_the_curves_eV": {"HSE06": 0.08, "DD-r²SCAN": 0.07, "HISS": 0.04}, "Marcus's_barrier_eV": {"HSE06": 0.11, "DD-r²SCAN": 0.03, "HISS": 0.05, "r²SCAN": 0.15}, "emitted_light_eV": {"DD-r²SCAN": 0.58}, "absorbed_light_that_frees_the_carrier_eV": {"HSE06": 1.8, "DD-r²SCAN": 3.88, "HISS": 2.7, "r²SCAN": 0.49}, "direct_multiphonon_cross_section_at_300_K_cm²": {"HSE06": 2.4e-15, "DD-r²SCAN": 4e-15, "HISS": 5.2e-15, "r²SCAN": 3.6e-17}, "its_range_among_the_hybrids_in_decades": 0.3, "in_HSE06": {"coupling_eV_per_u½Å": 0.034, "coupling_taken_at": "Al_Si–Na_i(+1)", "Sommerfeld_factor_at_300_K": 1.0, "coefficient_at_300_K_cm³_per_s": 1.4e-08, "cross_section_cm²": {"150 K": 2.9e-15, "450 K": 2.4e-15}, "its_activation_energy_near_300_K_eV": 0.0}}, "agreement_between_methods": {"the_level_lies": {"in the gap's lower half": "HSE06, DD-r²SCAN and HISS", "outside the gap": "r²SCAN"}, "the_lower_barrier_on_the_curves_is": {"the hole's": "HSE06, DD-r²SCAN, HISS and r²SCAN"}, "the_electron's_capture_is": {"inverted": "HSE06, DD-r²SCAN, HISS and r²SCAN"}, "the_hole's_capture_is": {"not inverted": "HSE06, HISS and r²SCAN", "inverted": "DD-r²SCAN"}, "range_of_λ_among_the_hybrids_as_percent_of_its_mean": 36}, "atoms_in_HSE06": {"orbital_that_takes_the_carrier": "By Löwdin's projections at x = 0.5 and one k-point, which can make like atoms differ, it has 55% on O4 (mostly p), 11% on O3 (mostly p), 10% on O8 (mostly p) and 6% on O9 (mostly p), and 5% on the half of the atoms that is furthest from the defect.", "bonds_and_near_distances_that_change_most_Å_from_+1_to_0": ["O4–Al1 1.827 → 1.708", "O4–Si1 1.686 → 1.578", "O3–Na1 2.347 → 2.269", "O6–Na1 2.602 → 2.672", "O5–Na1 2.559 → 2.613", "O2–Al1 1.722 → 1.760"], "columns": "atom | place at x = 0, in Å from the defect's middle | move to x = 1, in Å | moments at x = 0 and 1, in μB | Bader charges likewise", "nearest_atoms": ["Na1 | -0.57 -1.26 0.32 | 0.02 0.02 -0.07 | 0.00 0.00 | 0.88 0.88", "Al1 | 0.57 1.26 -0.32 | 0.13 -0.02 0.01 | 0.01 0.00 | 2.59 2.59", "O1 | 0.14 2.68 -1.10 | 0.00 -0.03 0.02 | 0.00 0.00 | -1.67 -1.68", "O2 | -0.44 0.79 0.99 | 0.01 -0.01 -0.03 | 0.01 0.00 | -1.68 -1.68", "O3 | 0.78 -0.17 -1.26 | -0.12 -0.01 -0.09 | 0.08 0.00 | -1.63 -1.68", "O4 | 2.24 1.42 0.42 | 0.03 -0.02 -0.05 | 0.71 0.00 | -1.04 -1.68", "O5 | -2.27 -0.64 2.13 | 0.00 0.00 -0.01 | 0.00 0.00 | -1.68 -1.68", "O6 | 0.51 -2.35 2.42 | 0.02 0.01 0.01 | 0.00 0.00 | -1.68 -1.68", "Si1 | 3.16 0.66 1.61 | -0.06 0.08 -0.07 | 0.02 0.00 | 3.34 3.34", "O7 | -0.21 3.60 -3.52 | 0.01 -0.02 0.01 | 0.00 0.00 | -1.67 -1.68", "O8 | 3.15 1.77 2.75 | 0.03 -0.05 0.08 | 0.08 0.00 | -1.61 -1.68", "O9 | 4.54 0.37 0.88 | 0.06 0.06 0.11 | 0.04 0.00 | -1.64 -1.68"]}, "curves_in_HSE06": {"columns": "x | Q in u½Å | the cell's energy in eV above its own minimum, of Al_Si–Na_i(+1) | of Al_Si–Na_i(0). Brackets mark a point that the curve leaves out, as one charge's electrons are changing their state there or before it, and a dash one that wasn't obtained.", "points": ["-1.90 | -3.54 | 2.596 | 7.443", "-1.39 | -2.59 | 1.397 | 5.278", "-0.91 | -1.70 | 0.601 | 3.528", "-0.46 | -0.86 | 0.153 | 2.155", "0.00 | 0.00 | 0.000 | 1.059", "0.25 | 0.47 | 0.042 | 0.612", "0.50 | 0.93 | 0.158 | 0.279", "0.75 | 1.40 | 0.309 | 0.072", "1.00 | 1.87 | (0.458) | 0.000", "1.35 | 2.53 | (0.711) | 0.151", "1.70 | 3.17 | (1.177) | 0.613", "2.04 | 3.81 | – | 1.413", "2.39 | 4.47 | – | 2.613"]}, "host_crystal": {"primitive_cell_Å": ["4.9192 0.0000 0.0000", "-2.4596 4.2602 0.0000", "0.0000 0.0000 5.4160"], "supercell_matrix": [[-2, 1, 0], [-2, -3, 0], [2, 1, 2]], "nearest_image_Å": 13, "means_over_directions_in_r²SCAN": {"optical_permittivity": 2.4, "static_permittivity": 4.5, "mean_longitudinal_optical_phonon_meV": 124}, "masses_of_one_band_and_valley_in_HSE06": {"electron": {"density_of_states": 0.49, "harmonic_mean": 0.49}, "hole": {"density_of_states": 4.2, "harmonic_mean": 3.0}}}, "notes_on_the_results": {"notes_with_values_in_HSE06_unless_they_name_another_method": ["This Al_Si–Na_i(+1) lies 0.05 eV above the lowest that was found at that charge. The level between the two charges' lowest states is at 0.46 eV from the valence band's edge.", "When the lowest Al_Si–Na_i(+1) was given an electron, it relaxed to a state 0.13 eV above the lowest Al_Si–Na_i(0).", "In HISS the carrier changes its orbital on the defect between the minima. The curves keep to one orbital, so barriers beyond that change are less sure.", "In r²SCAN the level lies outside the gap, so one of the two charges would give up its carrier to a band.", "A level that involves a strongly relaxed state can depend on the cell. "]}, "run_times": ["HSE06 relaxation and search for lower electronic states in our DFT code, 4 runs (145 atoms): 17 to 43 s each on one H100.", "HSE06 in our DFT code: both charges' relaxations, the points of both curves, and the searches for lower electronic states (145 atoms): 164 s on one H100.", "HSE06 relaxation of the perfect supercell, and band edges in the primitive cell, in our DFT code (144 atoms): 15 s on one H200.", "HSE06 electron–phonon couplings with the band edges in our DFT code (145 atoms): 129 s on one H100.", "DD-r²SCAN in our DFT code: both charges' relaxations, the points of both curves, and the searches for lower electronic states (145 atoms): 213 s on one H100.", "DD-r²SCAN relaxation of the perfect supercell, and band edges in the primitive cell, in our DFT code (144 atoms): 14 s on one H200.", "HISS in our DFT code: both charges' relaxations, the points of both curves, and the searches for lower electronic states (145 atoms): 233 s on one H100.", "HISS relaxation of the perfect supercell, and band edges in the primitive cell, in our DFT code (144 atoms): 24 s on one H200.", "r²SCAN in our DFT code: both charges' relaxations, the points of both curves, and the searches for lower electronic states (145 atoms): 630 s on 32 vCPUs (AMD EPYC 9755).", "r²SCAN relaxation of the perfect supercell, and band edges in the primitive cell, in our DFT code (144 atoms): 10 s on 32 vCPUs (AMD EPYC)."]}